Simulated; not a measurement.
{"property": "formation energy and charge levels of a defect in a 2D semiconductor or insulator", "host": "monolayer InSe (GaSe type)", "formula": "InSe", "defect": "Bi on a site of Se", "symbol": "Bi_Se", "series": ["Atoms on a site of Se, in monolayer InSe, with what is put in changing", "Monolayers with Bi on the site of an anion, with the host changing"], "method": "Plane-wave PAW DFT in our DFT code, on a free-standing monolayer that repeats only in its plane, with no symmetry and no vibrations. r²SCAN+rVV10 made 61 rough relaxations in a cell of 36 sites at one k-point, from different sites, remade bonds, random moves and net spins, and from the lowest neutral shapes among 120 relaxations in the learned potential PET-MAD and in another. r²SCAN+rVV10 relaxed the lowest few at each charge in the main cell of 144 sites at Γ, and HSE06, which has no dispersion here, relaxed the lowest few of those, and each charge's shape at the next. r²SCAN+rVV10 also tried HSE06's lowest. rev-vdW-DF2 relaxed only r²SCAN+rVV10's lowest, or failing that HSE06's. Each of these three functionals has its own lattice, which is held. Forces were brought under 0.025 eV/Å. The charges from −2 to +2 were tried. The screened hybrid is a single point on HSE06's structure. It is r²SCAN with a share of exact exchange that follows the sheet's calculated screening, from 14% at short range to 100% at long range. Spin–orbit coupling is only in the values that name it, which are single points with any moment along the normal. Each listed charge's lowest state in the main cell was tested by our DFT code's search for lower electronic states. A charged cell is corrected to a lone defect by our own form of the dielectric-slab correction (after Komsa and others, Phys. Rev. X 4, 031044), with r²SCAN+rVV10's static polarisabilities and the far atoms' potentials.", "lab_check_and_known_error": "This kind missed its lab check for levels, sites and ionisation energies, and passed it for the type of doping. The levels were measured by tunnelling in Mo and W dichalcogenides on substrates, while these sheets are free, and are themselves uncertain by 0.1 to 0.35 eV. With spin–orbit shifts added, HSE06's one-electron levels missed 21 measured depths by 0.30 eV on average (14% of the gap, against a mark of 10%), mostly by being shallower, and ordered 87% of clearly different pairs rightly. Its charge transition levels missed 12 by 0.29 eV (15%), the screened hybrid's by 0.27 (14%), and both ordered only 55% rightly. HSE06 had the measured type of doping in 24 of 26 cases, and the site, shape or spin in 10 of 14, some of them measured on thicker crystals, and two hosts' ionisation energies missed by 3% on average. Before doubtful measurements were set aside those were 25 of 29, 10 of 15 and, for three hosts, 6%. No formation energy was checked against a measurement. In r²SCAN+rVV10, and mostly in Mo and W dichalcogenides, a cell about twice as large moved formation energies and levels by 0.02 eV on average (under 1% of the mean energy or gap), though a shallow carrier's can move by 0.2. In that functional VASP repeated 49 formation energies to 0.02 eV on average (0.7% of their mean size), and 99 levels to under 0.01 eV (0.3% of the gap). In 59 cases from across this kind, a search with three times the starts found an HSE06 state that was over 0.1 eV lower (4% of a typical gap) at 10 of 195 charges, by up to 0.85 eV, though at none in a Mo or W dichalcogenide.", "definitions": "A defect counts as named while its guests stay near their sites and no other atom leaves its own by most of a bond. Other defects of the same atoms, such as swaps, weren't searched in full. Charge transition levels are thermodynamic, between the lowest shapes and spins found at each charge, and include the weakly screened energy of charging a sheet in vacuum. Of the band gaps, only the screened hybrid's and G₀W₀'s have that energy too, so a level just beyond another method's edge (a negative depth) can be inside a free sheet's gap. The screened hybrid's depths can be a few tenths of an eV too large, as its gap is mostly wider than G₀W₀'s and lacks spin–orbit coupling. A substrate or a dielectric would narrow the gap, and make donors and acceptors shallower. A carrier spreads over the cell if its mean weight on the outer half of the atoms is over 60% of that on all. A charge that is only such a carrier isn't counted, and a method that doesn't hold a charge has no value for its levels. A defect that is positive at mid-gap acts as a donor, and one that is negative as an acceptor, while a neutral one may still be a deep trap. There two charges are given where a level lies within 0.1 eV, and a neutral defect's spread carrier counts as given up. The screening length is 2π times the in-plane polarisability. One-electron levels are Kohn–Sham eigenvalues above that method's valence band, aligned by the far atoms with no charge correction. They're among the ten bands on either side of the last filled one, less those that spread over the cell. Without spin or spin–orbit coupling each holds two electrons. HSE06's solid reservoirs have r²SCAN+rVV10's cells, which are scaled to its own minimum unless they hold layers, chains or molecules. In a limit that is rich in one of the host's elements, the monolayer sets the other's, and no further compound is considered. A method in which the monolayer is unstable against its elements has no such limits. Heights count from the bent sheet, and nearest atoms are in Å from the defect's middle, with z along the normal. Moments are Hirshfeld's. A small v is a vacancy.", "notes": ["Bi_Se(+1) is counted, in r²SCAN+rVV10 and the runs that start from it, with another shape. There: One Bi lies 0.67 Å outwards and 0.54 Å sideways from a site of Se, with 1 Se at 2.88 Å and 3 In at 2.93, 3.02 and 3.26 Å. Around a taken site of Se, In–In has closed from 4.01 to 3.47 Å. Of the host's atoms, these have drawn apart: In–Se from 2.64 to 3.17 Å. The sheet bends by 0.1 Å across the cell.", "In HSE06 the level to the charge +2 lies well inside the valence band, and isn't listed.", "At the charge -2, r²SCAN+rVV10 didn't hold a further electron at the defect."], "host_values": {"lattice_constants_Å": {"HSE06": [4.039], "r²SCAN+rVV10": [4.007], "rev-vdW-DF2": [4.049]}, "bonds_in_HSE06_Å": {"In–Se": [2.65], "In–In": [2.8]}, "band_gap_eV": {"HSE06": 2.27, "screened hybrid": 3.18, "r²SCAN+rVV10": 2.07, "rev-vdW-DF2": 1.46, "r²SCAN+rVV10 with spin–orbit coupling": 2.05, "G₀W₀ from r²SCAN, on HSE06's structure": 3.02}, "valence_band_from_the_vacuum_eV": {"HSE06": -6.43, "screened hybrid": -6.95, "r²SCAN+rVV10": -6.27, "rev-vdW-DF2": -6.16, "r²SCAN+rVV10 with spin–orbit coupling": -6.24}, "static_screening_length_in_r²SCAN+rVV10_Å": 40.1, "carriers_trapped_by_the_perfect_sheet": {"about": "In the same cells and methods, the sheet with no defect was searched for a pair of holes or of electrons that traps itself, from joined atoms and broken bonds, and in HSE06 for a single carrier, from a few distortions. A positive depth means that they are lower trapped than in the band, and a negative one that the state is metastable. No barrier to trapping was calculated, and none of this was checked against a measurement.", "states": [{"carriers": "a hole", "structure_in_HSE06": "No bond is made or broken. The largest moment is 0.09 μB, on Se.", "transition": "(+1/0)", "above_the_valence_band_eV": {"HSE06": -0.24, "screened hybrid": 0.2}}, {"carriers": "two holes", "structure_in_HSE06": "One In lies 1.09 Å outwards from a site of In, with 3 Se at 2.52 Å. One In lies 1.09 Å outwards from a site of In, with 3 Se at 2.52 Å. Those two sites are 2.80 Å apart, one above the other.", "transition": "(+2/0)", "above_the_valence_band_eV": {"HSE06": -0.41, "screened hybrid": -0.05, "r²SCAN+rVV10": -0.74}}]}, "formation_energy_eV_per_formula_unit": {"HSE06": -1.29, "r²SCAN+rVV10": -1.2, "rev-vdW-DF2": -0.89}}, "formation_energy_when_neutral_eV": {"from solid Bi (R-3m) and solid Se (P3_121)": {"HSE06": 2.44, "r²SCAN+rVV10": 2.48, "rev-vdW-DF2": 2.2}, "on the two limits": "They are lower bounds, since a guest's own compounds with the host's elements may form first, which can raise them by several eV.", "In-rich, with Bi from solid Bi (R-3m)": {"HSE06": 1.15, "r²SCAN+rVV10": 1.28, "rev-vdW-DF2": 1.31}, "Se-rich, with Bi from solid Bi (R-3m)": {"HSE06": 2.44, "r²SCAN+rVV10": 2.48, "rev-vdW-DF2": 2.2}}, "charge_with_the_Fermi_level_at_mid_gap": {"HSE06": "-1", "screened hybrid": "-1", "r²SCAN+rVV10": "-1", "rev-vdW-DF2": "0 or -1"}, "charges_stable_within_the_gap": {"HSE06": [1, 0, -1], "screened hybrid": [1, 0, -1]}, "charge_transition_levels": [{"transition": "(+1/0)", "caution": "Some of these results are doubtful; see the notes after them.", "from_the_vacuum_eV": {"HSE06": -6.27, "screened hybrid": -6.5, "r²SCAN+rVV10": -6.28, "rev-vdW-DF2": -6.15, "r²SCAN+rVV10 with spin–orbit coupling": -6.3}, "above_the_valence_band_eV": {"HSE06": 0.17, "screened hybrid": 0.44, "r²SCAN+rVV10": -0.01, "rev-vdW-DF2": 0.01, "r²SCAN+rVV10 with spin–orbit coupling": -0.06}, "below_the_conduction_band_eV": {"HSE06": 2.1, "screened hybrid": 2.74, "r²SCAN+rVV10": 2.08, "rev-vdW-DF2": 1.46, "r²SCAN+rVV10 with spin–orbit coupling": 2.11}, "notes_on_the_results": {"caution": ["At the charge +1, r²SCAN+rVV10 has another shape or spin than HSE06, and rev-vdW-DF2 starts from that."]}}, {"transition": "(0/-1)", "from_the_vacuum_eV": {"HSE06": -5.46, "screened hybrid": -5.49, "r²SCAN+rVV10": -5.44, "rev-vdW-DF2": -5.5, "r²SCAN+rVV10 with spin–orbit coupling": -5.29}, "above_the_valence_band_eV": {"HSE06": 0.97, "screened hybrid": 1.46, "r²SCAN+rVV10": 0.83, "rev-vdW-DF2": 0.66, "r²SCAN+rVV10 with spin–orbit coupling": 0.95}, "below_the_conduction_band_eV": {"HSE06": 1.29, "screened hybrid": 1.72, "r²SCAN+rVV10": 1.24, "rev-vdW-DF2": 0.8, "r²SCAN+rVV10 with spin–orbit coupling": 1.1}}], "agreement_of_the_methods": "HSE06, r²SCAN+rVV10 and rev-vdW-DF2 agree on the sign of the formation energy from the elements, and span 0.28 eV, or 11% of the largest. HSE06, screened hybrid, r²SCAN+rVV10 and rev-vdW-DF2 agree on its charge at mid-gap, though a level lies close to there. From the vacuum, the 4 functionals' (+1/0) levels span 0.35 eV, or 15% of HSE06's gap. From the vacuum, the 4 functionals' (0/-1) levels span 0.06 eV, or 3% of HSE06's gap.", "states": [{"charge": 1, "method": "HSE06", "net_spin_μB": 0, "structure": "One Bi lies 0.72 Å outwards and 0.46 Å sideways from a site of Se, with 1 Se at 2.81 Å and 3 In at 2.92, 3.05 and 3.26 Å. Around a taken site of Se, In–In has closed from 4.04 to 3.50 Å. Of the host's atoms, these have drawn apart: In–Se from 2.65 to 3.70 Å.", "Bader_charges_e": ["Bi +0.14"], "one_electron_levels_in_the_gap_eV": {"HSE06": ["0.04: filled, 62% on Se, 34% on In", "1.78: empty, 41% on In, 36% on Se, 23% on Bi"], "r²SCAN+rVV10 with spin–orbit coupling": ["0.08 (×2): filled", "1.13 (×2): empty"]}, "charge_correction_eV": 0.7, "nearest_atoms": ["Bi 0.00 0.00 3.31", "In -0.11 -2.57 1.30", "In 2.17 0.74 1.49", "In -2.08 0.32 1.10", "Se -1.42 2.34 2.69", "Se 1.95 -3.72 2.59", "Se 2.36 3.12 2.64", "Se -1.99 -3.91 2.60"], "next_states_found": [{"higher_by_eV": {"HSE06": 0.08}, "net_spin_μB": 0, "structure": "One Bi lies 0.26 Å inwards from a site of Se, with 3 In at 2.82 Å."}, {"higher_by_eV": {"HSE06": 0.16}, "net_spin_μB": 2, "structure": "One Bi lies 0.74 Å outwards from a site of Se, with 3 In at 3.10 (×2) and 3.12 Å."}]}, {"charge": 0, "method": "HSE06", "net_spin_μB": 1, "structure": "One Bi lies 0.17 Å outwards from a site of Se, with 3 In at 2.84 Å.", "largest_moments_μB": ["Bi 0.48", "In 0.06", "In 0.06", "In 0.06"], "Bader_charges_e": ["Bi -0.23"], "one_electron_levels_in_the_gap_eV": {"HSE06": ["0.02 (×2): up, filled, 58% on Se, 35% on In, 8% on Bi", "0.22: up, filled, 40% on Se, 36% on In, 24% on Bi", "0.11 (×2): down, filled, 44% on Se, 37% on In, 19% on Bi", "1.00: down, empty, 39% on In, 38% on Bi, 23% on Se"], "r²SCAN+rVV10 with spin–orbit coupling": ["0.01 (×2): filled", "0.27 (×2): filled", "0.33: filled", "0.76: empty"]}, "nearest_atoms": ["Bi 0.00 0.00 2.93", "In 0.00 -2.49 1.57", "In -2.16 1.25 1.57", "In 2.16 1.25 1.57", "Se -2.09 3.62 2.73", "Se 2.09 -3.62 2.73", "Se 4.18 0.00 2.73", "Se 2.09 3.62 2.73", "Se -4.18 0.00 2.73", "Se -2.09 -3.62 2.73"], "next_states_found": [{"higher_by_eV": {"HSE06": 0.06}, "net_spin_μB": 1, "structure": "One Bi lies 0.65 Å outwards and 0.05 Å sideways from a site of Se, with 3 In at 2.89, 2.98 and 3.01 Å."}]}, {"charge": -1, "method": "HSE06", "net_spin_μB": 0, "structure": "One Bi lies 0.62 Å outwards from a site of Se, with 3 In at 2.85 Å.", "Bader_charges_e": ["Bi -0.24"], "one_electron_levels_in_the_gap_eV": {"HSE06": ["0.03 (×2): filled, 64% on Se, 32% on In", "0.32 (×2): filled, 36% on Se, 35% on In, 29% on Bi", "0.42: filled, 39% on In, 38% on Se, 23% on Bi"], "r²SCAN+rVV10 with spin–orbit coupling": ["0.06 (×2): filled", "0.10 (×2): filled", "0.56 (×2): filled", "0.61 (×2): filled"]}, "charge_correction_eV": 0.67, "nearest_atoms": ["Bi 0.00 0.00 3.40", "In 0.00 -2.24 1.64", "In -1.95 1.12 1.65", "In 1.94 1.12 1.65", "Se 2.07 -3.58 2.72", "Se -2.08 -3.58 2.72", "Se -2.06 3.59 2.73", "Se 4.14 -0.01 2.72", "Se 2.06 3.59 2.72", "Se -4.14 -0.01 2.73"]}], "run_times": ["r²SCAN+rVV10 single point in our DFT code (36 atoms): 12 s on 4 vCPUs (AMD EPYC).", "r²SCAN+rVV10 rough relaxations of the search, up to eight in turn, in our DFT code, 17 runs (36 atoms): 46 to 6,224 s each on 4 vCPUs (AMD EPYC, Intel Xeon).", "relaxations with a learned potential, and not DFT (36 atoms): 6 s on one shared H100.", "relaxations with the learned potential PET-MAD, and not DFT (36 atoms): 83 s on 16 vCPUs (AMD EPYC).", "r²SCAN+rVV10 single point in our DFT code, 6 runs (144 atoms): 79 to 401 s each on 16 vCPUs (AMD EPYC, Intel Xeon).", "r²SCAN+rVV10 relaxation in our DFT code, 12 runs (144 atoms): 137 to 760 s each on 16 vCPUs (AMD EPYC, Intel Xeon).", "HSE06 single point in our DFT code (144 atoms): 15 s on one H200.", "HSE06 relaxation in our DFT code, 15 runs (144 atoms): 16 to 56 s each on one H100.", "r²SCAN+rVV10 relaxation in our DFT code, in which at least one calculation stopped for want of memory (144 atoms): 714 s on 16 vCPUs (Intel Xeon).", "r²SCAN+rVV10 relaxation in our DFT code (144 atoms): 19 s on one H100.", "HSE06 search for a lower electronic state in our DFT code, 5 runs (144 atoms): 48 to 91 s each on one H100.", "r²SCAN+rVV10 search for a lower electronic state in our DFT code, 4 runs (144 atoms): 500 to 607 s each on 16 vCPUs (AMD EPYC, Intel Xeon).", "screened hybrid single point in our DFT code (144 atoms): 53 s on one H200.", "screened hybrid single point with a search for a lower electronic state in our DFT code, 4 runs (144 atoms): 78 to 187 s each on one H100.", "rev-vdW-DF2 single point in our DFT code (144 atoms): 48 s on 16 vCPUs (AMD EPYC).", "rev-vdW-DF2 relaxation with a search for a lower electronic state in our DFT code, 4 runs (144 atoms): 134 to 780 s each on 16 vCPUs (AMD EPYC, Intel Xeon).", "r²SCAN+rVV10 spin–orbit single point in our DFT code (144 atoms): 18 s on one H200.", "r²SCAN+rVV10 spin–orbit single point with a search for a lower electronic state in our DFT code, 4 runs (144 atoms): 16 to 56 s each on one H100.", "r²SCAN+rVV10 search for a lower electronic state in our DFT code, in which at least one calculation stopped for want of memory (144 atoms): 985 s on 16 vCPUs (Intel Xeon).", "r²SCAN+rVV10 search for a lower electronic state in our DFT code (144 atoms): 17 s on one H100."]}